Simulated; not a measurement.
{"formula": "CeMgSbN", "space_group": "P4/nmm", "property": "band gap", "method": {"name": "HSE06, without phonons or spin–orbit coupling, but for the values that name the coupling", "program": "dft", "known_error": "In our three tests on gaps that end in an empty f level, HSE06 without spin–orbit coupling lay 0 to 1.1 eV above the measured optical gap."}, "notes": ["The change that spin–orbit coupling makes to the gap is from HSE06 made self-consistent with it.", "The remaining notes are on the crystal's structure and ground state.", "The ground state's two gaps alone don't show whether spin–orbit coupling has inverted the bands."], "values": {"band_gap_eV": 0.77, "gap_type": "direct", "valence_top_at": "Γ", "conduction_bottom_at": "Γ", "least_direct_gap_eV": 0.77, "band_gap_with_spin_orbit_eV": 0.52, "least_direct_gap_with_spin_orbit_eV": 0.52}, "structure": {"origin_choice": 2, "cell": {"a": 4.228, "c": 9.62}, "sites": [["Ce", "2c", 0.25, 0.25, 0.3962], ["Mg", "2a", 0.75, 0.25, 0], ["Sb", "2c", 0.25, 0.25, 0.805], ["N", "2b", 0.75, 0.25, 0.5]], "relaxed_in": "r²SCAN", "starting_structure": "a calculated one, made by putting other elements into a structure from the Materials Project or the Crystallography Open Database and relaxing it with the learned potential PET-OMat"}, "ground_state": {"method": "r²SCAN", "program": "dft", "energy_above_hull_meV_per_atom": 46, "band_gap_eV": 0.33, "band_gap_with_spin_orbit_eV": 0.16, "magnetic_order": "none"}, "run_times": {"this_property": ["HSE06 single point with band energies (8 atoms, 147 k-points, bands at 6 k-points): 2.4 min on 16 vCPUs (AMD EPYC).", "HSE06 single point (8 atoms, 147 k-points): 28 s on 16 vCPUs (AMD EPYC).", "HSE06+SOC single point (8 atoms, 147 k-points): 4.8 min on 16 vCPUs (AMD EPYC).", "HSE06+SOC single point with band energies (8 atoms, 147 k-points, bands at 5 k-points): 7.6 min on 16 vCPUs (AMD EPYC).", "Together these used 4.1 vCPU-hours."]}}